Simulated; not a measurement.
{"formula": "Rb2WCl6", "space_group": "C2/m", "property": "a calculation that gave no result", "of": {"calculation": "magnetocrystalline anisotropy", "settings": {"functional": "r2SCAN", "self-consistent": false}}, "method": {"name": "magnetocrystalline anisotropy, for the crystal as relaxed in r²SCAN+U+rVV10 (U = 3 eV on W)", "program": "dft"}, "notes": ["The remaining notes are on the crystal's structure and ground state.", "The magnetic orders were compared without spin–orbit coupling, which is strong on W, and can change which is lowest.", "r²SCAN+U+rVV10 can choose the wrong magnetic order, or give one to a crystal that really has none.", "With a U, an order of the d orbitals can distort a crystal far more than it really does."], "caution": "The crystal's structure or ground state is in some doubt; see the notes after the results.", "structure": {"cell": {"a": 12.179, "b": 6.978, "c": 6.996, "beta": 124.64}, "sites": [["Rb", "4i", 0.2501, 0, 0.7505], ["W", "2a", 0, 0, 0], ["Cl", "4i", 0.2401, 0, 0.2405], ["Cl", "8j", 0.0001, 0.242, 0.2423]], "relaxed_in": "r²SCAN+U+rVV10 (U = 3 eV on W)", "starting_structure": "a measured one from the Crystallography Open Database"}, "ground_state": {"method": "r²SCAN+U+rVV10", "program": "dft", "energy_above_hull_meV_per_atom": 0, "magnetic_order": "antiferromagnetic"}, "notes_on_the_results": {"notes": ["The anisotropy is not settled, since second variation couldn't be solved, and self-consistent runs alone aren't made for an order of so low a symmetry. The finest k-mesh has 32 points, with a smearing of 0.05 eV.", "The remaining notes are on the crystal's structure and ground state.", "The crystal's structure is within 0.1 Å of space group Fm-3m.", "The crystal's relaxation began in space group Fm-3m with 9 atoms in the primitive cell, and didn't keep that symmetry.", "The spins lie 7.0 Å or more apart and hardly couple, so they would be paramagnetic at all but the lowest temperatures.", "The gap in r²SCAN+U+rVV10 may be too narrow, but a U on Mo or W can also open a gap in a crystal that is really a metal."]}, "run_times": {"this_calculation": ["r²SCAN single point with force-theorem magnetic anisotropy, stopped by an error (18 atoms, 24 k-points, spin-polarised): 55 s on 16 vCPUs (AMD EPYC).", "r²SCAN single point (18 atoms, 24 k-points, spin-polarised): 1.9 min on 4 vCPUs (AMD EPYC).", "r²SCAN single point (18 atoms, 32 k-points, spin-polarised): 48 s on 16 vCPUs (AMD EPYC).", "pymatgen, Ewald sums of magnetic dipoles: 1 s on 4 vCPUs (AMD EPYC).", "Together these used 35 vCPU-minutes."]}}